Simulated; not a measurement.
{"formula": "MnAu8In2", "space_group": "C2/m", "property": "Mössbauer parameters", "of": {"nucleus": "197Au"}, "method": {"name": "r²SCAN", "program": "dft", "known_error": "Those of linear gold(I) were 11 to 38% too small, and those of square-planar gold(III) up to 1.9 mm/s off, most of all where the measured one is near zero. These runs use the DFT code's usual PAW data, as the ground state did."}, "notes": ["The hyperfine field rests on the calculated magnetic order, leaves out its orbital and dipolar parts, which can be as large, and isn't given as a value. It has hardly been tested at this nucleus, and may be several times off.", "Spin–orbit coupling is left out, which can move the gradients at and beside Au and In. In our tests it moved some heavy elements' by next to nothing, and Bi's in Bi₂Se₃ by over half.", "The gradients are those of the magnetic state, whose order, uneven filling of the orbitals or slight distortion can give a site a gradient or an asymmetry that the structure's symmetry forbids.", "The remaining notes are on the crystal's structure and ground state.", "r²SCAN can give a metal moments that are too large, or that the real one lacks, and can choose the wrong order."], "caution": "Some of these results are doubtful; see the notes after them.", "structure": {"cell": {"a": 15.382, "b": 4.225, "c": 6.245, "beta": 101.15}, "sites": [["Mn", "2a", 0, 0, 0], ["Au", "4i", 0.0863, 0, 0.4399], ["Au", "4i", 0.1679, 0, 0.8935], ["Au", "4i", 0.271, 0, 0.3546], ["Au", "4i", 0.4626, 0, 0.2577], ["In", "4i", 0.3541, 0, 0.8136]], "relaxed_in": "r²SCAN", "starting_structure": "a calculated one from the Alexandria database"}, "values": {"sites": {"Au1": {"isomer_shift_mm_per_s": null, "quadrupole_splitting_mm_per_s": -0.64, "Vzz_1e21_V_per_m2": -6.03, "asymmetry": 0.11, "Vzz_axis": "at 39° to its shortest bond (to Mn)", "contact_hyperfine_field_T": null}, "Au2": {"isomer_shift_mm_per_s": null, "quadrupole_splitting_mm_per_s": 0.34, "Vzz_1e21_V_per_m2": 3.06, "asymmetry": 0.46, "Vzz_axis": "along its bonds to In and Mn", "contact_hyperfine_field_T": null}, "Au3": {"isomer_shift_mm_per_s": null, "quadrupole_splitting_mm_per_s": 0.44, "Vzz_1e21_V_per_m2": 4.1, "asymmetry": 0.08, "Vzz_axis": "at 83° to its shortest bond (to Au)", "contact_hyperfine_field_T": null}, "Au4": {"isomer_shift_mm_per_s": null, "quadrupole_splitting_mm_per_s": 0.87, "Vzz_1e21_V_per_m2": 7.97, "asymmetry": 0.39, "Vzz_axis": "at 49° to its shortest bond (to Mn)", "contact_hyperfine_field_T": null}}}, "ground_state": {"method": "r²SCAN", "program": "dft", "energy_above_hull_meV_per_atom": 49, "magnetic_order": "antiferromagnetic"}, "notes_on_the_results": {"notes": ["The parameters are for atoms at rest. Velocities are for the γ ray of 77.3 keV. The splitting has the sign of eQVzz, for the ground level's tabulated quadrupole moment Q of +547 mb (Stone, IAEA, INDC(NDS)-0833, 2021). A site's number counts its element's sites in the structure's order.", "At Au1 the isomer shift comes out as +0.39 mm/s.", "At Au1, a coarser mesh of k-points changes the quadrupole splitting by 0.05 mm/s.", "At Au1 the calculation gives a contact hyperfine field of size 55.7 T.", "At Au2 the isomer shift comes out as +1.31 mm/s.", "At Au2, a coarser mesh of k-points changes the quadrupole splitting by 0.04 mm/s.", "At Au2 the calculation gives a contact hyperfine field of size 47.9 T.", "At Au3 the isomer shift comes out as +0.06 mm/s.", "At Au3, a coarser mesh of k-points changes the quadrupole splitting by 0.03 mm/s.", "At Au3 the calculation gives a contact hyperfine field of size 26.2 T.", "At Au4 the isomer shift comes out as +1.07 mm/s.", "At Au4 the calculation gives a contact hyperfine field of size 101.1 T.", "By Löwdin's projections in the DFT code, Au1's d orbitals hold 9.74 electrons, and dxy + dx²−y² − (dxz + dyz)/2 − dz² is −0.01, with z along the axis of Vzz; Au3's d orbitals hold 9.74 electrons, and dxy + dx²−y² − (dxz + dyz)/2 − dz² is +0.01, with z along the axis of Vzz; Au4's d orbitals hold 9.73 electrons, and dxy + dx²−y² − (dxz + dyz)/2 − dz² is −0.01, with z along the axis of Vzz. These counts move charge from anions to cations, so they compare only between sites with like neighbours, and to about 0.03 electron. A positive imbalance makes Vzz more positive, but uneven p orbitals, which aren't counted, often outweigh it.", "The isomer shift is against a source in Pt, from the density at the nucleus by a straight line that is fitted to the measured shifts of 12 sites. It misses those by nearly a fifth of their range, so the shift isn't given as a value."]}, "run_times": {"this_property": ["r²SCAN single point with electric field gradients, 3 runs (22 atoms, 480 k-points, spin-polarised): 1.9 to 5.5 min each on 16 vCPUs (Intel Xeon), summing to 9.9 min.", "r²SCAN search for the lowest filling of the orbitals with electric field gradients (22 atoms, 480 k-points, spin-polarised): 5.3 min on 16 vCPUs (Intel Xeon).", "r²SCAN single point with electric field gradients on a coarser k-mesh as a check, 3 runs (22 atoms, 224 k-points, spin-polarised): 78 s to 2.2 min each on 16 vCPUs (Intel Xeon), summing to 5.2 min.", "r²SCAN search for the lowest filling of the orbitals with electric field gradients on a coarser k-mesh as a check (22 atoms, 224 k-points, spin-polarised): 3.1 min on 16 vCPUs (Intel Xeon).", "r²SCAN single point (22 atoms, 224 k-points, spin-polarised): 91 s on 16 vCPUs (Intel Xeon).", "Together these used 6.7 vCPU-hours."]}}